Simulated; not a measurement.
{"formula": "CoMoPoO6", "space_group": "P2_12_12", "property": "Bader charges", "method": {"name": "r²SCAN+U+rVV10 (U = 2.3 eV on Co and 2.7 eV on Mo), with Bader's analysis of the density", "program": "our DFT code", "known_error": "In our tests on over 100 crystals, our DFT code's and VASP's mean charges of an element differed by 0.01 e in the median, and by about 0.3 e at most, in perchlorates, where our DFT code's match a calculation with all the electrons."}, "notes": ["Sites are numbered by element in the order of the structure's list, and are given only where an element's atoms differ by 0.05 e or more.", "A Bader charge is not an oxidation state: in a salt it's usually smaller, and in an alloy it also counts how the atoms share the space.", "Our own script averages the atoms' charges, and gives any maximum of the density on a bond between two like atoms of a non-metal or metalloid to those atoms.", "The values leave out spin–orbit coupling.", "The remaining notes are on the crystal's structure and ground state.", "Nearly all the compounds of Po from which the hull is built are copies of like elements' compounds, so a missing competing phase is likelier than usual.", "In our tests on oxides, the gap in r²SCAN with a U missed measured ones by 0.5 eV on average, and was about as often too wide as too narrow.", "r²SCAN+U+rVV10 can choose the wrong magnetic order, or give one to a crystal that really has none."], "structure": {"cell": {"a": 5.109, "b": 5.3, "c": 8.596}, "sites": [["Co", "2a", 0, 0, 0.0213], ["Mo", "2b", 0, 0.5, 0.6935], ["Po", "2b", 0, 0.5, 0.2665], ["O", "4c", 0.1539, 0.7076, 0.5677], ["O", "4c", 0.2303, 0.3099, 0.1136], ["O", "4c", 0.246, 0.8213, 0.2042]], "relaxed_in": "r²SCAN+U+rVV10 (U = 2.3 eV on Co and 2.7 eV on Mo)", "starting_structure": "a guess, made by putting other elements into another crystal's structure, with its cell estimated from like compounds, by learned potentials and a fit to DFT's volumes"}, "values": {"mean_charges_e": {"Co": 1.45, "Mo": 2.78, "Po": 2.45, "O": -1.11}, "charges_of_unlike_sites_e": {"O1": -0.97, "O2": -1.22, "O3": -1.15}, "mean_basin_volumes_Å3": {"Co": 9.7, "Mo": 9.7, "Po": 16.4, "O": 13.4}}, "ground_state": {"method": "r²SCAN+U+rVV10", "program": "our DFT code", "energy_above_hull_meV_per_atom": 32, "magnetic_order": "antiferromagnetic"}, "run_times": {"this_property": ["Our DFT code, r²SCAN+U+rVV10 single point with Bader charges (18 atoms, 150 k-points, spin-polarised): 59 s on 16 vCPUs (Intel Xeon)."]}}